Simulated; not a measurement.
{"formula": "Ag2GeS3", "space_group": "Imm2", "property": "Seebeck coefficient against doping and temperature", "of": {"carriers": "electrons"}, "method": {"name": "Boltzmann equation at a constant relaxation time, on r²SCAN's bands with spin–orbit coupling", "program": "The DFT code and BoltzTraP2 26.3.1", "known_error": "In our tests on 18 doped crystals with gaps under 1 eV in r²SCAN, it missed 76 measured coefficients by 24 μV/K in the median, and nine in ten by under 100."}, "notes": ["BoltzTraP2 interpolated the bands from 158 k-points that symmetry leaves distinct, and misses further points near the edges by about 1 meV.", "The undoped values hang on the gap, and the coefficient above all on the assumption that electrons and holes have the same relaxation time.", "Each mass is that of one parabolic band with as many electrons and the same conductivity or Seebeck coefficient. Those are of the electrons alone, and count the undoped crystal's own among them.", "The values without an axis are for grains of all orientations side by side.", "While one sign of carrier conducts, the coefficient depends on how the relaxation time changes with energy, and not on its length. The second set of values has scattering in proportion to the density of states, which in doped crystals missed measurements by more, nearly always falling short, and sometimes had the wrong sign.", "Doping only moves the Fermi level in the static crystal's bands, which is crude at 10²¹ per cm³. Phonon drag and polarons are left out, and whether the crystal can be so doped or so heated isn't calculated.", "The remaining notes are on the crystal's structure and ground state.", "r²SCAN puts Cu's and Ag's filled d levels too high, so such a compound's gap is typically 0.6 to 1.1 eV too narrow, and can close."], "caution": "Some of these results are doubtful; see the notes after them.", "values": {"net_doping_per_cm3": [1e+18, 1e+19, 1e+20, 1e+21], "seebeck_coefficient_microvolt_per_K": {"300 K": [-224, -100, -55, null], "600 K": [-120, -154, -120, null], "900 K": [-115, -140, -170, null]}, "seebeck_coefficient_with_scattering_by_density_of_states_microvolt_per_K": {"300 K": [-184, -48, 25, null], "600 K": [-136, -93, 10, null], "900 K": [-104, -93, -22, null]}, "seebeck_coefficient_by_axis_microvolt_per_K": {"a": {"300 K": [-219, -101, -66, null], "600 K": [-104, -158, -142, null], "900 K": [-120, -152, -196, null]}, "b": {"300 K": [-231, -95, -29, null], "600 K": [-156, -146, -62, null], "900 K": [-112, -120, -92, null]}, "c": {"300 K": [-232, -102, -40, null], "600 K": [-139, -153, -83, null], "900 K": [-97, -115, -115, null]}}, "conductivity_over_relaxation_time_1e18_per_ohm_m_s": {"300 K": [0.21, 1.5, 8.8, null], "600 K": [0.96, 1.6, 8.2, null], "900 K": [2.5, 2.8, 7.7, null]}, "conductivity_over_relaxation_time_by_axis_1e18_per_ohm_m_s": {"a": {"300 K": [0.36, 2.6, 17, null], "600 K": [1.8, 2.8, 17, null], "900 K": [5.0, 5.6, 16, null]}, "b": {"300 K": [0.14, 0.96, 4.1, null], "600 K": [0.54, 0.91, 3.5, null], "900 K": [1.1, 1.3, 2.9, null]}, "c": {"300 K": [0.13, 0.94, 5.2, null], "600 K": [0.57, 0.96, 4.5, null], "900 K": [1.3, 1.5, 3.7, null]}}, "undoped_seebeck_coefficient_microvolt_per_K": {"300 K": -191, "600 K": -110, "900 K": -112}, "undoped_seebeck_coefficient_with_scattering_by_density_of_states_microvolt_per_K": {"300 K": -256, "600 K": -141, "900 K": -105}, "undoped_seebeck_coefficient_by_axis_microvolt_per_K": {"a": {"300 K": -158, "600 K": -91, "900 K": -117}, "b": {"300 K": -254, "600 K": -153, "900 K": -111}, "c": {"300 K": -227, "600 K": -132, "900 K": -94}}, "undoped_conductivity_over_relaxation_time_1e18_per_ohm_m_s": {"300 K": 0.094, "600 K": 0.91, "900 K": 2.5}, "undoped_conductivity_over_relaxation_time_by_axis_1e18_per_ohm_m_s": {"a": {"300 K": 0.17, "600 K": 1.7, "900 K": 5.0}, "b": {"300 K": 0.058, "600 K": 0.51, "900 K": 1.1}, "c": {"300 K": 0.055, "600 K": 0.54, "900 K": 1.3}}, "undoped_carriers_of_each_sign_per_cm3": {"300 K": 4.5e+17, "600 K": 5.7e+18, "900 K": 2.1e+19}, "fermi_level_above_the_conduction_band_bottom_eV": {"300 K": [0.0, 0.09, 0.3, null], "600 K": [0.02, 0.07, 0.26, null], "900 K": [0.05, 0.07, 0.21, null]}, "conductivity_mass_in_electron_masses": {"300 K": [0.16, 0.19, 0.32, null], "600 K": [0.21, 0.22, 0.34, null], "900 K": [0.3, 0.3, 0.38, null]}, "seebeck_mass_in_electron_masses": {"300 K": [0.15, 0.17, 0.4, null], "600 K": [0.2, 0.21, 0.49, null], "900 K": [0.35, 0.37, 0.57, null]}, "highest_power_factor_over_relaxation_time_1e10_W_per_m_K2_s": {"300 K": 9.6, "600 K": 25, "900 K": 39}, "doping_at_that_power_factor_per_cm3": {"300 K": 4e+20, "600 K": 4e+20, "900 K": 5e+20}, "seebeck_coefficient_at_that_power_factor_microvolt_per_K": {"300 K": -64, "600 K": -96, "900 K": -119}, "with_a_coefficient_of_at_least_100_microvolt_per_K": {"highest_power_factor_over_relaxation_time_1e10_W_per_m_K2_s": {"300 K": 1.6, "600 K": 25}, "doping_at_that_power_factor_per_cm3": {"300 K": 6e+18, "600 K": 4e+20}, "seebeck_coefficient_at_that_power_factor_microvolt_per_K": {"300 K": -129, "600 K": -101}}, "gap_of_these_bands_eV": 0.15}, "structure": {"cell": {"a": 3.761, "b": 11.754, "c": 6.039}, "sites": [["Ag", "4d", 0, 0.342, 0], ["Ge", "2a", 0, 0, 0.028], ["S", "2b", 0, 0.5, 0.2902], ["S", "4d", 0, 0.1575, 0.2161]], "relaxed_in": "r²SCAN", "starting_structure": "a calculated one from the Alexandria database"}, "ground_state": {"method": "r²SCAN", "program": "dft", "energy_above_hull_meV_per_atom": 28, "magnetic_order": "none"}, "notes_on_the_results": {"notes": ["The undoped crystal's own electrons and holes change the coefficient by 10 μV/K or more up to 10¹⁸ per cm³ at 300 K, up to 10¹⁹ at 600 K and up to 10¹⁹ at 900 K, and the second set's often at heavier doping and lower temperature too. Those values hang on the gap, and on giving electrons and holes the same relaxation time. r²SCAN usually makes a gap too narrow. HSE06 gives these bands a gap of 0.80 eV.", "The bands have a gap of 0.15 eV, against a gap of 0.15 eV without spin–orbit coupling.", "Within 0.3 eV of their bottom, the conduction bands have minima at Γ (one valley).", "A null Seebeck coefficient at one doping is where the Fermi level would lie over 0.5 eV beyond the gap, which wasn't calculated.", "The highest power factor is sought among the dopings of 10¹⁷ to 10²¹ per cm³ that give the coefficient the carriers' own sign, and leave the Fermi level within 0.5 eV of the gap. At 300 and 600 K its coefficient is under 100 μV/K in size, so the carriers' own conduction of heat would leave a poor thermoelectric.", "The remaining notes are on the crystal's structure and ground state.", "The crystal lies 28 meV per atom above another structure of this formula, one from our own calculations in space group Cc.", "Another structure of this formula, one from the Materials Project in space group Cmc2_1, lies 22 meV per atom below the crystal."]}, "run_times": {"this_property": ["r²SCAN+SOC single point with band energies, 3 runs (6 atoms, 135 k-points): from 7 s (bands at 67 k-points) to 30 s (bands at 60 k-points) on 16 vCPUs, summing to 46 s.", "r²SCAN+SOC single point with band energies (6 atoms, 135 k-points, bands at 13 k-points): 14 s on 4 vCPUs (AMD EPYC).", "BoltzTraP2, band interpolation and Boltzmann transport (6 atoms, 10 bands, 158 irreducible k-points): 15 s on 4 vCPUs (Intel Xeon).", "BoltzTraP2, band interpolation and search for valleys (6 atoms, 10 bands, 158 irreducible k-points): 9 s on 4 vCPUs (Intel Xeon).", "Together these used 15 vCPU-minutes."]}}